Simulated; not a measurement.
{"formula": "Bi4Ti3O12", "space_group": "C2/m", "property": "refractive index and optical absorption", "method": {"name": "r²SCAN by independent particles, moved to HSE06's gap, without excitons, local fields, phonons or spin–orbit coupling", "program": "dft", "known_error": "In our tests on 54 crystals with direct gaps over 1.2 eV, it missed the refractive index measured below the gap by 3% on average, while Abbe numbers were about a quarter too high, and absorption near the edge was often only half the measured."}, "notes": ["If p, d or f levels of Bi form a band edge, spin–orbit coupling mixes them, which can shrink the spread between polarisations.", "The onsets share the error of HSE06's gap. In our tests on 25 oxides of early transition metals to which it gave 2 to 4 eV, HSE06 missed the measured gap, mostly an edge of absorption, by 0.4 eV on average, and was usually too wide.", "The remaining notes are on the crystal's structure and ground state.", "With spin–orbit coupling a gap in r²SCAN is usually too narrow, so it needn't be nearer the real one than the gap without."], "caution": "Some of these results are doubtful; see the notes after them.", "structure": {"cell": {"a": 5.486, "b": 5.403, "c": 16.711, "beta": 96.93}, "sites": [["Bi", "4i", 0.2517, 0, 0.5765], ["Bi", "4i", 0.3687, 0, 0.8666], ["Ti", "2a", 0, 0, 0], ["Ti", "4i", 0.116, 0, 0.257], ["O", "4e", 0.25, 0.25, 0], ["O", "4h", 0, 0.25, 0.5], ["O", "4i", 0.0231, 0, 0.1193], ["O", "4i", 0.1422, 0, 0.3635], ["O", "8j", 0.1713, 0.2401, 0.7665]], "relaxed_in": "r²SCAN", "starting_structure": "a calculated one from the Alexandria database"}, "values": {"refractive_index_at_long_wavelengths": 2.39, "electronic_permittivity": 5.69, "refractive_index_at_589_nm": 2.47, "refractive_index_at_589_nm_by_polarisation": {"at 46° from c": 2.39, "along b": 2.5, "at 39° from a": 2.52}, "birefringence_at_long_wavelengths": 0.108, "birefringence_at_589_nm": 0.125, "abbe_number": 22, "onset_of_direct_absorption_at_1_per_μm_eV": 4.05, "onset_above_band_gap_eV": 0.77, "onset_of_direct_absorption_at_10_per_μm_eV": 4.76, "direct_absorption_at_589_nm_per_μm": 0, "efficiency_of_an_ideal_solar_cell_0.5_μm_thick_by_direct_absorption_percent": 0.0}, "measured": ["Measured on Bi4Ti3O12 (phase not stated): refractive index 2.59 (single crystal).", "Measured on Bi4Ti3O12 (phase not stated): refractive index 2.6725 (at 589 nm)."], "ground_state": {"method": "r²SCAN", "program": "dft", "energy_above_hull_meV_per_atom": 30, "magnetic_order": "none"}, "notes_on_the_results": {"notes": ["Every transition is moved up by 1.08 eV, which makes the least direct gap 4.03 eV, as in HSE06. The band gap in HSE06 is 3.28 eV, and without phonons nothing is absorbed between the two.", "The transition across r²SCAN's least direct gap, at Γ, is allowed: its Kane energy 2|p|²/m is 1.40 eV, as a mean over polarisations. Another strong transition lies only 0.11 eV higher, and isn't counted.", "Some polarisation reaches 1 per μm at 4.03 eV, and at 4.53 eV all of them do, a spread of 0.50 eV. The first polarisation lies along b and the last nearly perpendicular to the ab plane, 90° apart.", "Up to 11 eV, the mean ε₂, smoothed by 0.1 eV, has peaks of 10 at 6.1 eV and 8.6 at 7.5 eV.", "Spin–orbit coupling, which is left out, narrows the least direct gap by 0.45 eV, and may move the onsets by as much. A solar cell's efficiency could be far from this one.", "The remaining notes are on the crystal's structure and ground state.", "The crystal lies 30 meV per atom above another structure of this formula, one from the Materials Project in space group Pc.", "Without spin–orbit coupling, a wide gap in r²SCAN of an oxide of Bi is typically within about 10% of the measured edge of absorption."]}, "run_times": {"this_property": ["HSE06 single point with band energies (19 atoms, 50 k-points, bands at 6 k-points): 36 s on 16 vCPUs (AMD EPYC).", "r²SCAN single point with independent-particle optics (19 atoms, 72 k-points, 36-point k-mesh for the optics, 154 bands, k·p interpolation between the k-points): 84 s on 4 vCPUs (AMD EPYC).", "r²SCAN single point with independent-particle optics (19 atoms, 72 k-points, 1 k-point for the optics, 45 empty bands): 28 s on 4 vCPUs (AMD EPYC).", "Together these used 17 vCPU-minutes."]}}